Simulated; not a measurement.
{"material": "amorphous Fe₇₂B₁₆Zr₁₂", "nominal_atomic_percent": {"B": 16.0, "Fe": 72.0, "Zr": 12.0}, "how_its_cells_were_made": "The learned potential PET-OMat-S 1.0 cooled 4 melts of about 100 atoms (starting temperature 3100 to 3500 K) at 85 to 97 K/ps, with its pressure corrected to DFT's, to 45% of their starting temperature, and then to 300 K in a few ps. VASP, in r²SCAN at one k-point, with collinear spin from a ferromagnetic start, then relaxed each glass's atoms and volume at 0 K. So fast a quench leaves more disorder than a real glass has, and the composition may really crystallise or unmix.", "cell": "Number 2 of 4. One cell's values scatter about the glass's.", "atoms_in_the_cell": {"B": 16, "Fe": 72, "Zr": 12}, "structure": {"method": "A learned potential's quench, relaxed in r²SCAN by VASP.", "cubic_cell_side_angstrom": 10.645, "positions_angstrom": {"B": [[6.95, 2.71, 0.5], [10.18, 7.28, 3.39], [1.65, 8.06, 6.62], [8.97, 3.59, 7.46], [9.5, 3.94, 3.9], [5.37, 7.61, 0.17], [5.31, 5.33, 3.58], [8.81, 6.12, 0.93], [0.36, 10.57, 3.82], [5.27, 2.24, 0.4], [3.92, 6.37, 3.52], [8.22, 2.85, 4.56], [4.99, 2.51, 5.84], [1.92, 9.76, 9.16], [2.12, 2.57, 2.83], [3.28, 2.32, 5.91]], "Fe": [[5.19, 8.87, 6.14], [2.04, 9.88, 5.26], [2.98, 9.37, 7.48], [5.7, 7.22, 8.78], [1.49, 6.05, 6.13], [8.38, 7.68, 4.79], [6.47, 1.34, 4.98], [3.75, 1.71, 1.58], [1.09, 8.76, 2.81], [0.03, 10.57, 1.69], [3.62, 8.66, 9.79], [9.78, 7.73, 1.43], [8.8, 0.87, 3.96], [9.26, 8.48, 9.26], [9.28, 9.28, 3.35], [5.47, 7.58, 4.05], [8.09, 3.16, 2.5], [6.82, 9.15, 10.03], [5.02, 5.08, 8.15], [1.51, 2.31, 0.75], [4.99, 10.14, 0.65], [6.19, 1.1, 7.55], [10.08, 6.21, 9.94], [6.2, 3.64, 4.39], [0.27, 8.35, 5.06], [4.18, 0.51, 6.31], [2.33, 10.32, 0.63], [8.89, 9.72, 6.26], [4.02, 2.93, 7.68], [1.24, 4.03, 4.21], [2.61, 5.02, 8.12], [10.56, 0.58, 5.7], [7.34, 8.55, 7.56], [1.93, 0.98, 7.27], [0.55, 0.58, 9.69], [5.9, 3.12, 9.27], [3.12, 7.74, 4.97], [8.74, 9.81, 0.55], [8.44, 4.65, 5.8], [2.09, 0.5, 2.78], [0.63, 8.87, 10.5], [7.5, 6.92, 10.35], [3.71, 3.68, 10.11], [8.05, 4.41, 0.24], [8.59, 0.05, 8.64], [8.32, 1.72, 6.44], [1.65, 2.82, 8.95], [1.67, 3.38, 6.59], [0.12, 4.74, 7.74], [7.01, 9.63, 4.7], [1.47, 6.88, 0.78], [3.67, 7.09, 7.39], [10.06, 3.69, 9.66], [1.81, 1.65, 4.76], [6.68, 0.85, 10.06], [5.77, 3.77, 2.01], [5.31, 9.67, 8.37], [0.4, 9.6, 7.63], [1.66, 6.47, 3.51], [1.51, 4.83, 10.24], [10.31, 1.89, 7.87], [0.0, 2.12, 3.1], [5.76, 5.22, 10.56], [8.05, 2.49, 8.88], [4.03, 2.31, 3.89], [10.16, 3.02, 5.62], [3.61, 6.28, 10.1], [1.48, 7.27, 8.75], [6.55, 3.5, 6.88], [5.42, 6.39, 1.87], [7.78, 5.17, 8.51], [10.21, 5.75, 4.71]], "Zr": [[6.54, 1.05, 2.25], [3.74, 0.97, 9.39], [3.18, 4.66, 1.98], [7.79, 5.69, 3.07], [4.35, 10.23, 3.76], [3.82, 4.8, 5.45], [6.44, 6.32, 6.15], [6.85, 8.54, 2.06], [9.28, 1.81, 0.61], [3.52, 8.08, 1.85], [10.59, 4.74, 1.83], [9.67, 7.06, 7.12]]}}, "density": {"method": "The volume that VASP's r²SCAN gave after the learned potential's quench.", "known_error": "Against 31 measured amorphous metals it was 3% high on average, and its root-mean-square error in a change was 9%.", "g_per_cm3": 7.28}}